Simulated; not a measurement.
{"formula": "Y2VO4(PO4)", "space_group": "I-4m2", "property": "surface energy and band edges", "of": {"face": "(3 1 0)", "terminations": ["O, with O at 0.82 Å, YVO (out of YVO2) at 1.22 Å and O at 1.64 Å beneath it as cut", "O (out of YVO2), with O at 0.77 Å, O at 1.03 Å, YP at 1.15 Å and O at 1.53 Å beneath it as cut"]}, "method": {"name": "r²SCAN on a slab, with HSE06 for the band edges that are marked so", "program": "dft", "known_error": "In our tests on ten faces, ionisation energies were on average 0.4 eV off in HSE06 and 0.8 in r²SCAN, and up to 1.1 and 1.7 too low (MgO), and seven faces' affinities 0.3 and 0.4 eV off on average, and up to 0.9 and 1.2; the surface energy is untested."}, "notes": ["The band edges are the crystal's own, and leave out the face's states in the gap, which either side may hold.", "The cut isn't flat, but goes round some atoms.", "The cut breaks 11.7 Y–O (2.26 to 2.37 Å) bonds per nm², for the two new faces together.", "The slab's two sides differ, so its energy and stress are their means, and any pair of numbers is in the order of the terminations.", "The slab is bare and stoichiometric. A learned potential (PET-OMat) chose its cut and starting positions, from which r²SCAN relaxed it, with its middle held. A reconstruction may have been missed.", "The remaining notes are on the crystal's structure and ground state.", "In our tests on thirteen oxides of pentavalent V, the gap in r²SCAN was from 13% narrower than the measured one to 30% wider, and more often wider."], "values": {"mean_surface_energy_J_per_m2": 0.84, "ionisation_energy_eV": [7.99, 7.86], "electron_affinity_eV": [4.55, 4.43], "ionisation_energy_hse06_eV": [8.8, 8.68], "electron_affinity_hse06_eV": [4.12, 4.0], "filled_surface_states_above_valence_top_eV": 0.5, "mean_tensile_surface_stress_averaged_over_directions_N_per_m": 1.4, "outer_atoms_move_out_from_slab_middle_A": [{"O": 0.0}, {"O": -0.09}]}, "structure": {"cell": {"a": 7.03, "c": 6.154}, "sites": [["Y", "2a", 0, 0, 0], ["Y", "2c", 0, 0.5, 0.25], ["V", "2b", 0, 0, 0.5], ["P", "2d", 0, 0.5, 0.75], ["O", "8i", 0.1846, 0, 0.6786], ["O", "8i", 0.3275, 0, 0.0938]], "relaxed_in": "r²SCAN", "starting_structure": "a calculated one, made by putting other elements into a structure from the Materials Project or the Crystallography Open Database and relaxing it with the learned potential PET-OMat", "slab": {"atoms": 96, "thickness_A": 17.8, "surface_cell": {"a": 6.15, "b": 11.53, "gamma": 105.5}}}, "ground_state": {"method": "r²SCAN", "program": "dft", "energy_above_hull_meV_per_atom": 6, "magnetic_order": "none"}, "run_times": {"this_property": ["The learned potential PET-OMat, first guess at the structure, which DFT may not use (12 atoms): 9 s on 4 vCPUs (AMD EPYC).", "The learned potential PET-OMat, screening and relaxations of candidate slabs, 3 runs (at most 128 atoms): from 3.5 min (1 face) to 7.0 min (13 faces) on 16 vCPUs, summing to 15 min.", "r²SCAN relaxation in a fixed cell (36 atoms, 9 k-points, cell with vacuum, 6 steps): 77 s on 4 vCPUs (Intel Xeon 6975P-C).", "r²SCAN single point, 3 runs: from 10 s (12 atoms, 88 k-points) to 47 s (36 atoms, 12 k-points, cell with vacuum) on 4 vCPUs, summing to 72 s.", "r²SCAN relaxation in a fixed cell, 5 runs (cell with vacuum): from 18 s (36 atoms, 9 k-points, 5 steps) to 60 s (96 atoms, 6 k-points, 5 steps) on 16 vCPUs (AMD EPYC), summing to 2.8 min.", "r²SCAN single point, 8 runs (cell with vacuum): from 17 s (36 atoms, 16 k-points) to 54 s (96 atoms, 8 k-points) on 16 vCPUs (AMD EPYC), summing to 4.2 min.", "r²SCAN single point, 3 runs: from 10 s (12 atoms, 80 k-points) to 29 s (36 atoms, 9 k-points, cell with vacuum) on 4 vCPUs (AMD EPYC), summing to 62 s.", "r²SCAN single point with band energies, 3 runs (cell with vacuum): from 39 s (60 atoms, 12 k-points, bands at 16 k-points) to 95 s (96 atoms, 8 k-points, bands at 17 k-points) on 16 vCPUs (AMD EPYC), summing to 3.2 min.", "r²SCAN single point with band energies, 2 runs (12 atoms, bands at 1 k-point): 6 s (32 k-points) and 6 s (45 k-points) on 4 vCPUs (AMD EPYC).", "HSE06 single point (12 atoms, 32 k-points): 12 s on 16 vCPUs (AMD EPYC).", "HSE06 single point, 3 runs (cell with vacuum): from 15 s (36 atoms, 4 k-points) to 86 s (60 atoms, 4 k-points) on 16 vCPUs (AMD EPYC), summing to 2.4 min.", "Together these used 7.7 vCPU-hours.", "These runs were for 3 cuts of its faces together."]}}